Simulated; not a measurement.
{"formula": "Ag6ZrF12", "space_group": "R-3", "property": "surface energy and work function", "of": {"face": "(1 1 -2 0)", "termination": "AgF, with F at 0.68 Å beneath it as cut"}, "method": {"name": "r²SCAN on a slab", "program": "dft", "known_error": "In our r²SCAN tests on four faces of Fe and Ni, work functions were 0.25 to 1.0 eV too low, and Fe's mean surface energy matched measurement; other magnets' are untested."}, "notes": ["The slab was started in the crystal's magnetic order, and no other was tried at the face.", "The surface stress is rough: in our test on one face of a metal, it went from 0.8 to 1.9 N/m with the mesh and the thickness.", "The slab is bare and stoichiometric. A learned potential (PET-OMat) chose its cut and starting positions, from which r²SCAN relaxed it. A reconstruction may have been missed, and no other thickness was tried.", "The remaining notes are on the crystal's structure and ground state.", "Without a U, r²SCAN can turn an insulating oxide or halide with moments into a metal.", "r²SCAN can give a metal moments that are too large, or that the real one lacks, and can choose the wrong order."], "caution": "Some of these results are doubtful; see the notes after them.", "structure": {"cell": {"a": 10.207, "c": 9.678}, "sites": [["Ag", "18f", 0.037, 0.246, 0.6445], ["Zr", "3a", 0, 0, 0], ["F", "18f", 0.0168, 0.2308, 0.3969], ["F", "18f", 0.0473, 0.182, 0.8832]], "relaxed_in": "r²SCAN", "starting_structure": "a calculated one from the Alexandria database", "slab": {"atoms": 57, "thickness_A": 15.3, "surface_cell": {"a": 6.72, "b": 8.74, "gamma": 103.7}}}, "values": {"surface_energy_J_per_m2": 0.26, "work_function_eV": 6.27, "tensile_surface_stress_averaged_over_directions_N_per_m": -0.3, "outer_atoms_move_out_from_slab_middle_A": {"F": -0.72, "Ag": -1.06}}, "ground_state": {"method": "r²SCAN", "program": "dft", "energy_above_hull_meV_per_atom": 31, "magnetic_order": "ferromagnetic"}, "notes_on_the_results": {"notes": ["Relaxing moves Ag atoms by up to 1.1 Å, so the values are of a face that has rearranged, and may no longer end as it was cut.", "The atoms of so soft a crystal can stay where the learned potential left them, with forces under the limit, so the outer atoms' moves are unsure.", "The cut breaks 7.0 Ag–F (2.21 Å) bonds per nm², besides 14.0 Ag–F (2.70 to 2.83 Å) contacts, for the two new faces together.", "The remaining notes are on the crystal's structure and ground state.", "The ground state's Fermi level lies about 0.3 eV below a gap of about 1.7 eV, with 2 holes between them for every 19 atoms."]}, "run_times": {"this_property": ["The learned potential PET-OMat, first guess at the structure, which DFT may not use (19 atoms): 12 s on 4 vCPUs (Intel Xeon).", "The learned potential PET-OMat, screening and relaxations of candidate slabs, 4 runs: from 77 s (at most 96 atoms, 1 face) to 4.8 min (at most 96 atoms, 12 faces) on 16 vCPUs (Intel Xeon), summing to 11 min.", "r²SCAN relaxation in a fixed cell, 3 runs (spin-polarised, cell with vacuum): from 82 s (76 atoms, 16 k-points, 7 steps) to 5.6 min (57 atoms, 30 k-points, 10 steps) on 16 vCPUs (AMD EPYC), summing to 10 min.", "r²SCAN single point, 6 runs (spin-polarised): from 80 s (19 atoms, 810 k-points) to 3.3 min (57 atoms, 63 k-points, cell with vacuum) on 16 vCPUs, summing to 13 min.", "Together these used 9.2 vCPU-hours.", "These runs were for 3 cuts of its faces together."]}}